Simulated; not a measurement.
{"formula": "CaCu2O4", "space_group": "I4_1/a", "property": "point defect", "of": {"defect": "Ca vacancy"}, "method": {"name": "HSE06 supercell at one k-point, with the atoms held where r²SCAN left them after a search in PBEsol, and corrected for its size", "program": "VASP 6.6.1, with our DFT code for the band gap and the permittivities, and pydefect 0.10.1 for the correction", "known_error": "This sort of defect wasn't checked systematically, but donors' levels deeper than 0.1 eV were 0.3 eV from measured ones on average, and anion vacancies' 0.5 eV."}, "notes": ["Charges from +4 to −2 were calculated, in a supercell of 84 atoms whose images lie 10.2 Å apart. There, at one mean-value k-point, away from Γ, VASP relaxed 53 defect structures with PBEsol, and then, with r²SCAN, the best at each charge that the defect held. A relaxation stops, often at its first step in the second functional, once it is predicted to gain under 4 meV more in the first or 8 meV in the second, and that gain is counted. One that runs out of steps may have up to 50 meV left. The size correction (after Kumagai and Oba) uses a static permittivity of 10.1 to 14.5 by axis.", "Only the nearest neighbours are listed, so longer bonds may be left out.", "The remaining notes are on the crystal's structure and ground state.", "In our tests on oxides and fluorides of Cu or Ag that is beyond divalent, the gap in r²SCAN was typically 45 to 65% narrower than HSE06's, which may itself be too wide."], "caution": "Some of these results are doubtful; see the notes after them.", "values": {"host_band_gap_eV": 2.27, "stable_charges": null, "transition_levels": [{"charges": "+2/0", "above_valence_band_eV": null, "below_conduction_band_eV": null}, {"charges": "0/-2", "above_valence_band_eV": null, "below_conduction_band_eV": null}]}, "structure": {"origin_choice": 2, "cell": {"a": 5.706, "c": 9.391}, "sites": [["Ca", "4a", 0, 0.25, 0.125], ["Cu", "8d", 0, 0, 0.5], ["O", "16f", 0.1423, 0.0246, 0.3257]], "relaxed_in": "r²SCAN", "starting_structure": "a calculated one from the Materials Project"}, "ground_state": {"method": "r²SCAN", "program": "our DFT code", "energy_above_hull_meV_per_atom": 0, "magnetic_order": "none"}, "notes_on_the_results": {"notes": ["VASP then ran HSE06 on five of the defect's structures and on the perfect cell, with the atoms held. Those are the states that were stable in r²SCAN or might become so, and the hybrid hasn't tested any other charge. The valence-band top is the perfect cell's highest level, moved by r²SCAN's step from its k-point to the true top, and the gap of 2.3 eV is HSE06's by our DFT code.", "The study in r²SCAN has these doubts. A separate search, for the crystal's neutral vacancies, which our DFT code relaxed from a learned potential's guesses, found this defect lower, with a formation energy at the valence-band top of 5.22 eV at a charge of 0. So which charges are stable isn't settled, nor is any level or energy that this undercuts. With the Fermi level at the valence-band top, Cu on Ca's site and a distant vacancy of Cu together cost 2.0 eV less, so there this vacancy may turn into such a pair. A charge of +1 may be stable too, since there is only a bound on its energy. The hybrid ran only on its structures, so a level beside a charge of +2, 0 and −2 isn't settled here either.", "As the Fermi level rises through the gap, the defect's charge seems to go from +2 to 0, then −2. (+2/0) isn't settled: at a charge of +1, no state was found that holds its electron, but with a calculated band mass of 2.7 free-electron masses that would be bound too tightly for a hydrogen-like model. Whatever that state's energy, the charges +2 and 0 cross 0.60 eV above the valence-band top and 1.67 eV below the conduction-band bottom. The charge of 0 may not be stable at all, since the state at a charge of +1 may lie lower. (0/−2) isn't settled, and came out 1.26 eV above the valence-band top and 1.01 eV below the conduction-band bottom. It takes more than one electron at once, but there the charge −1 lies 0.01 eV higher, so near that a negative U isn't shown.", "Counting from the valence-band top, the study from r²SCAN's energies, in the same gap, has (+2/0) unsettled at 0.60 eV; (0/−2) at 1.23 eV. Not all of that study's levels are settled.", "At a charge of −2, its 8 nearest O (at first 2.42 to 2.46 Å away) move about 0.1 Å outwards. At a charge of 0, one O atom nearby moves 1.0 Å towards the site, and then has 1 O at 1.41 Å, while one other O atom moves 0.7 Å towards the site. At a charge of +2, one O atom nearby moves 1.0 Å towards the site, and then has 1 O at 1.40 Å, while 2 other O atoms move 0.7 to 0.8 Å, and 4 atoms have between them formed 2 O–O bonds of 1.40 to 1.42 Å.", "At a charge of 0, HSE06 leaves a force of 1.6 eV/Å, net of any in the perfect cell, on an atom, so that state might gain up to some tenths of an eV by relaxing.", "At a charge of +2 at least one starting structure didn't settle, or rearranged the whole cell, and is left out. At a charge of 0 or above, the vacancy's holes can bond the anions around it in many ways. So further starting structures brought those anions together, or moved one towards the empty site. The most promising new structures, if any, were also relaxed in r²SCAN, and count where it finds them clearly lower. A still lower one isn't ruled out.", "The remaining notes are on the crystal's structure and ground state.", "Learned potentials relaxed some other structures of this formula and put them higher, and DFT didn't calculate them, so one may still be lower."]}, "run_times": {"this_property": ["Our DFT code, r²SCAN single point (14 atoms, 4×4×4 k-mesh): 4 s on 4 vCPUs (AMD EPYC 9R45).", "Our DFT code, HSE06 single point with band energies (14 atoms, 5×5×5 k-mesh, bands at 2 k-points): 71 s on 16 vCPUs (AMD EPYC).", "Our DFT code, r²SCAN single point with band energies (14 atoms, 5×5×5 k-mesh, bands at 4 k-points): 27 s on 4 vCPUs (AMD EPYC 7571).", "Our DFT code, r²SCAN DFPT Γ-point phonons, permittivity and Born charges with their ground state (14 atoms, 144 k-points, further k-points of its own for the field's response): 92 s on 16 vCPUs (AMD EPYC).", "pydefect, finite-size charge corrections, 64 runs: 1 to 5 s each on 4 vCPUs (AMD EPYC), summing to 2.7 min.", "Its runs, timed or not, include those on the perfect crystal, and the semilocal search for the defect's structures."]}}